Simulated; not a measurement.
{"formula": "Cu2CdGeSe2S2", "space_group": "C2", "property": "point defect", "of": {"defect": "Li on Cd's site"}, "method": {"name": "HSE06 supercell at one k-point, with the atoms held where r²SCAN left them after a search in PBEsol, and corrected for its size", "program": "VASP 6.6.1, with our DFT code for the band gap and the permittivities, and pydefect 0.10.1 for the correction", "known_error": "Only two deep acceptors' levels were checked, which were 0.06 and 0.13 eV deeper than measured."}, "notes": ["Only the nearest neighbours are listed, so longer bonds may be left out.", "A shallow level's depth isn't the hybrid's own, since the model takes its mass and permittivity from the study in r²SCAN.", "The remaining notes are on the crystal's structure and ground state.", "r²SCAN puts Cu's and Ag's filled d levels too high, so such a compound's gap is typically 0.6 to 1.1 eV too narrow, and can close."], "caution": "Some of these results are doubtful; see the notes after them.", "structure": {"cell": {"a": 12.092, "b": 5.626, "c": 5.64, "beta": 117.02}, "sites": [["Cu", "4c", 0.2505, 0, 0.2798], ["Cd", "2a", 0, 0.4955, 0], ["Ge", "2b", 0, 0.015, 0.5], ["Se", "4c", 0.1381, 0.7775, 0.8663], ["S", "4c", 0.1313, 0.2344, 0.4021]], "relaxed_in": "r²SCAN", "starting_structure": "a calculated one from the Open Quantum Materials Database"}, "values": {"host_band_gap_eV": 1.2, "stable_charges": [0, -1], "transition_levels": [{"charges": "0/-1", "above_valence_band_eV": 0.05, "below_conduction_band_eV": 1.15, "kind": "shallow acceptor"}]}, "ground_state": {"method": "r²SCAN", "program": "our DFT code", "energy_above_hull_meV_per_atom": 12, "magnetic_order": "none"}, "notes_on_the_results": {"notes": ["Charges from +1 to −1 were calculated, in a supercell of 48 atoms whose images lie 10.4 Å apart. There, at one mean-value k-point, away from Γ, VASP relaxed ten defect structures with PBEsol, and then, with r²SCAN, the best at each charge that the defect held. A relaxation stops, often at its first step in the second functional, once it is predicted to gain under 4 meV more in the first or 8 meV in the second, and that gain is counted. One that runs out of steps may have up to 50 meV left. The size correction (after Kumagai and Oba) uses a static permittivity of 11.2 to 11.5 by axis, from our DFT code's perturbation theory with r²SCAN. That functional gives this crystal a direct gap of only 0.44 eV, so the permittivity is a rough one, from a coarse k-mesh that avoids the points of high symmetry.", "VASP then ran HSE06 on two of the defect's structures and on the perfect cell, with the atoms held. Those are the states that were stable in r²SCAN or might become so, and the hybrid hasn't tested any other charge. The valence-band top is the perfect cell's highest level, moved by r²SCAN's step from its k-point to the true top, and the gap of 1.2 eV is HSE06's by our DFT code.", "As the Fermi level rises through the gap, the defect's charge goes from 0 to −1. (0/−1) is shallow: no deeper state of its hole was found, and a hydrogen-like model with a calculated band mass of 0.5 free-electron masses binds it by roughly 0.052 eV. No positive state was found to be stable in the gap.", "Counting from the valence-band top, the study from r²SCAN's energies, in the same gap, has (0/−1) shallow, about 0.052 eV from the valence-band top by a hydrogen-like model.", "At a charge of −1, it has 2 S at 2.46 Å and 2 Se at 2.60 Å, where Cd had 2 S at 2.56 Å and 2 Se at 2.65 Å.", "In HSE06 some of the charge is in a band at a charge of 0, so that state is left out.", "These further numbers aren't settled. A state at a charge of 0 isn't counted, since some of the charge is in a band. If it is counted, then by HSE06's own states, at 0 and −1, (0/−1) lies 0.16 eV above the valence-band top. The energy of so spread a hole depends on the cell. At its one k-point, the perfect crystal's highest filled level lies 0.16 eV below the valence-band top, and the hole gains up to 0.13 eV by exchange with itself."]}, "run_times": {"this_property": ["Our DFT code, r²SCAN single point (8 atoms, 60 k-points): 11 s on 4 vCPUs (Intel Xeon 6975P-C).", "Our DFT code, HSE06 single point with band energies (8 atoms, 5×5×5 k-mesh, bands at 2 k-points): 2.0 min on 16 vCPUs (AMD EPYC).", "Our DFT code, r²SCAN single point with band energies (8 atoms, 5×5×5 k-mesh, bands at 4 k-points): 14 s on 4 vCPUs (AMD EPYC).", "Our DFT code, r²SCAN DFPT permittivity and Born charges with their ground state (8 atoms, 48 k-points): 1.8 min on 16 vCPUs (AMD EPYC).", "Our DFT code, r²SCAN DFPT Γ-point phonons with their ground state (8 atoms, 48 k-points): 12 min on 16 vCPUs (AMD EPYC).", "pydefect, finite-size charge corrections, 10 runs: 2 to 3 s each on 4 vCPUs, summing to 22 s.", "Its runs, timed or not, include those on the perfect crystal, and the semilocal search for the defect's structures."]}}